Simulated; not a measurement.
{"title": "Electromigration: the electrons' wind on dissolved Zr as it jumps into a vacancy of Ta", "method": "Plane-wave PAW DFT, at 570 eV with a Fermi–Dirac smearing of 0.1 eV and no spin–orbit coupling, in a cell of 64 sites at the cold lattice. r²SCAN relaxed this named jump's ends, from shaken starts, and its path, by a nudged elastic band of five images, and searched its start and top for lower electronic states. Other routes through the crystal weren't searched here. On a spline through that band, and with no further relaxation, 7 images (half of them by symmetry) gave self-consistent Hamiltonians on 5×5×5 k-points, which the program projected on s, p and d orbitals on 2×2×2. The highest energy is that of a parabola through the top three. The wind is from our own script, and not from that program. It sets each Hamiltonian into the infinite crystal, solves for the scattered waves at the Fermi level (broadened by 0.06 eV) to all orders, fills them as a current would with one relaxation time for all, and sums their work on the atom and its yielding neighbours. Between images it interpolates the Hamiltonians by a cubic, and takes more points of that wherever the force peaks. PBEsol, RPBE and LAK take the same path, scaled to each one's own volume of the crystal, and start from the same spin state. This is a jump in the bulk, whereas atoms in a thin line mostly move along its boundaries and faces. LAK's energies aren't given.", "our tests": "From cells of 64 sites to ones of 108 or 125, r²SCAN's K changed by 1 to 11% for the own atoms of Al, Cu and Mo, by 9 µΩ·cm (over half of a value near zero) for Rh's, and by 40% for Ni in NiAl. From about 100 sites to twice as many, it changed by 7% for that jump and by 4% for one of Al in CuAl2. Twice as many images changed it by 2% or less for Mn in Cu and Nb in Al3Nb, by 3 and 12 µΩ·cm (17% and nearly all, of values near zero) for Ir in IrAl and Rh in RhSi, and by 6 to 48% for Co in Cu, Rh, Ir, W and Co2Si, whose electronic state seems to switch on the way. A band of 11 images changed it by at most 5% in five crooked jumps, and twice the broadening raised Mo's by 11%. On unrelaxed jumps in PBEsol, a rough second route through the program's own linear response gave the force at the top within about 15% in Cu and Al and 35% in Mo. The single relaxation time is untested, and matters most where electrons and holes nearly cancel.", "lab check": "This method missed its lab check. Against 14 firmly measured effective charges times resistivities, nearly all in noble or simple metals, the main method had the wrong sign in 1 (sodium, whose cold cell distorted), and erred by a factor of 1.7 on average, with a wrong sign counted as tenfold. Against 14 less certain ones it had the wrong sign in 4, and the factor was 3.3. In transition metals its sign was wrong in 3 of 4. Most measurements include the direct force, and laboratories differ severalfold. We found none for Ru, Mo, Rh, Ir, W or a compound.", "host": {"formula": "Ta", "structure": "bcc", "space group": "Im-3m (229)", "a, b and c in r²SCAN, Å": [3.305, 3.305, 3.305]}, "jump": {"sites": "from the Ta site to another", "length, Å": 2.86, "in units of a, b and c": [0.5, 0.5, 0.5]}, "result": {"about": "K is the current's work over the whole jump, divided by the jump's length, the charge e and the current density. It's negative where the atom is pushed along the electrons' flow, towards the anode, and K over the metal's resistivity is the wind's part of this jump's effective charge Z*. The field's direct force isn't in it. An element's measured Z* combines all the jumps that carry it through the crystal, and a solute's also has the flow of vacancies around it.", "the wind's coefficient K, in µΩ·cm, for a current along the jump": {"r²SCAN": 88, "PBEsol": 94, "RPBE": 88, "LAK": 60}, "K with the Fermi level 0.05 eV lower and higher, in r²SCAN": [88, 88], "direction": "As calculated, with the current along the jump, the wind pushes it against the electrons' flow in each method, and their range is 41% of their mean. K's real sign may be the opposite, since this method often had the wrong sign against the few, uncertain measurements in transition metals.", "the size of its mean force at 10 MA/cm², in r²SCAN, eV/µm": 0.088, "the highest energy over the start, with no current, eV": {"r²SCAN": 0.46, "PBEsol": 0.39, "RPBE": 0.4}, "rates": {"about": "The common logarithm of (kT/h) exp(−E/kT), per second, for this jump once the vacancy is there, with the highest energy as E. The prefactor is assumed, so it may be a power of ten or two off. In our tests, larger cells changed such barriers by up to 7%, or by up to about 2.5 powers of ten at 105 °C.", "105 °C": {"r²SCAN": 6.8, "PBEsol": 7.7, "RPBE": 7.6}, "400 °C": {"r²SCAN": 9.7, "PBEsol": 10.2, "RPBE": 10.2}}}, "along the path, in r²SCAN": {"the atom's progress along the jump at each image, Å": [0.45, 0.76, 1.09, 1.43, 1.77, 2.1, 2.42], "energy at each image, eV": [0.0, 0.07, 0.3, 0.46, 0.3, 0.07, 0.0], "K in each stretch between images, µΩ·cm": [136, 125, 125, 125, 125, 136], "its nearest atoms in r²SCAN, Å": {"at the start": ["3 Ta at 2.86", "3 Ta at 3.04", "3 Ta at 3.07", "1 Ta at 3.30"], "at the top": ["6 Ta at 2.85"]}, "the whole defect's resistivity, µΩ·cm per at.%": {"by our script, with Ziman's formula, along the jump": {"at the start": 8.69, "at the middle image": 10.4}, "at the start, as a mean over directions": {"by that formula": 8.78, "by the program's own solver, in r²SCAN": 8.39}}}, "series": ["The electrons' wind on dissolved Zr in conductors for wiring", "The electrons' wind on atoms that jump 2.86 Å into a vacancy of Ta"], "structures, in r²SCAN": {"crystal": {"primitive vectors, Å": [[-1.6527, 1.6527, 1.6527], [1.6527, -1.6527, 1.6527], [1.6527, 1.6527, -1.6527]], "atoms, Å": ["Ta 0 0 0"], "supercell, in primitive vectors": [[4, 0, 0], [0, 4, 0], [0, 0, 4]]}, "the jump's two sites, Å": [[0.0, 0.0, 0.0], [1.6527, 1.6527, 1.6527]], "the atom and its nearest at the start, from its first site": ["Zr 0.258 0.257 0.258", "Ta 1.675 1.675 -1.784", "Ta 1.676 -1.784 1.676", "Ta -1.785 1.675 1.675", "Ta -1.642 -1.644 1.679", "Ta -1.643 1.679 -1.644", "Ta 1.681 -1.643 -1.642", "Ta 0.051 3.31 0.05", "Ta 3.311 0.05 0.049", "Ta 0.048 0.05 3.311", "Ta -1.651 -1.651 -1.649", "Ta -3.306 -0.011 -0.012", "Ta -0.01 -3.307 -0.009", "Ta -0.011 -0.011 -3.309", "Ta 3.192 0.092 3.196", "Ta 0.09 3.195 3.198", "Ta 3.199 3.198 0.086"], "the atom and its nearest at the top, from its first site": ["Zr 0.826 0.826 0.826", "Ta 1.666 1.664 -1.762", "Ta -0.013 -0.012 3.414", "Ta 1.666 -1.765 1.666", "Ta 3.418 -0.014 -0.014", "Ta -1.765 1.667 1.667", "Ta -0.013 3.418 -0.014", "Ta -1.566 1.589 -1.568", "Ta 3.219 0.064 3.22", "Ta 0.063 3.22 3.222", "Ta 1.59 -1.567 -1.57", "Ta -1.57 -1.569 1.59", "Ta 3.222 3.221 0.063", "Ta 3.254 3.253 3.25", "Ta -1.602 -1.6 -1.598", "Ta 1.647 5.009 1.647", "Ta 0.006 -3.356 0.006", "Ta -3.358 0.007 0.006", "Ta 5.011 1.645 1.646", "Ta 0.008 0.007 -3.359", "Ta 1.645 1.645 5.012"]}, "run_times": ["r²SCAN relaxation of the perfect crystal (1 atoms): 8 s on 8 vCPUs (AMD EPYC).", "r²SCAN relaxations and nudged elastic band in the DFT code, in which at least one calculation stopped for want of memory (63 atoms): 4,320 s on 16 vCPUs (Intel Xeon).", "r²SCAN relaxations and nudged elastic band in the DFT code (63 atoms): 166 s on one H100.", "r²SCAN single points along a jump, with their models in local orbitals, in the DFT code (63 atoms): 744 s on 16 vCPUs (AMD EPYC 9R45).", "PBEsol stresses of the perfect crystal, for its volume, in the DFT code (1 atoms): 8 s on 8 vCPUs (AMD EPYC).", "PBEsol single points along a jump, with their models in local orbitals, in the DFT code (63 atoms): 949 s on 16 vCPUs (Intel Xeon).", "RPBE stresses of the perfect crystal, for its volume, in the DFT code (1 atoms): 8 s on 8 vCPUs (AMD EPYC).", "RPBE single points along a jump, with their models in local orbitals, in the DFT code (63 atoms): 1,396 s on 16 vCPUs (AMD EPYC 9755).", "LAK stresses of the perfect crystal, for its volume, in the DFT code (1 atoms): 8 s on 8 vCPUs (AMD EPYC).", "LAK single points along a jump, with their models in local orbitals, in the DFT code (63 atoms): 1,344 s on 16 vCPUs (AMD EPYC).", "r²SCAN residual resistivity in the DFT code (63 atoms): 131 s on 16 vCPUs (AMD EPYC)."]}